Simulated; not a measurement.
{"film": "CuAl2", "face": "θ-CuAl₂(001)", "precursor": "Cu(hfac)(vtms)", "co_reactants": ["Al(CH3)2Cl", "H2"], "abbreviations": {"vtms": "vinyltrimethylsilane, SiC5H12", "Hhfac": "hexafluoroacetylacetone (enol), C5H2O2F6", "hfac": "hexafluoroacetylacetonate, C5HO2F6"}, "about": "A calculated cycle of thermal atomic layer deposition (ALD), in growth on one face of the film itself, so it says nothing of nucleation on another material. Its values are calculated, and use a measurement only where they say so. The precursor and the process may never have been tried, and volatility wasn't calculated. * marks an adsorbed species, (g) a gas and (s) a solid. Formulas show which atoms are joined, and no multiple bonds.", "caveat": "In rev-vdW-DF2's tests of this slab with Cl, CO and an adatom, a finer k-mesh than the energies' moved an energy of adsorption by up to 0.07 eV (5.8%), a wider cell (where the site was the same) by 0.02 eV (1.8%), and more held layers by 0.10 eV (8.0%), where the percentages are of those energies' mean size. The film is taken to be this form of the crystal, though it may grow in another, or be amorphous.", "series": ["Thermal ALD on θ-CuAl₂(001) with Al(CH3)2Cl and then H2, in which the metal's precursor changes", "Thermal ALD on θ-CuAl₂(001) from Cu(hfac)(vtms), in which the co-reactant changes", "Thermal ALD from Cu(hfac)(vtms) and Al(CH3)2Cl and then H2, in which the film or its face changes"], "conditions": "Cu(hfac)(vtms) at 10 Pa for 2 s, then Al(CH3)2Cl at 100 Pa for 10 s, then H2 at 100 Pa for 10 s, each followed by 5 s in vacuum. Single Al(CH3)2Cl units are in equilibrium with larger molecules, which are taken to land as such units with no barrier.", "method": {"slab": "The slab was cut from the crystal at rev-vdW-DF2's lattice (a = 6.044, c = 4.870 Å), and is 7.1 Å thick, with its lowest 55% of atoms held and Al outermost. In rev-vdW-DF2 it had the lowest surface energy of 29 endings of 9 low-index faces that aren't polar, each in its smallest cell, at chemical potentials midway between those of the film's equilibria with its two neighbouring solids.", "dft": "Plane-wave PAW DFT in our DFT code. Each adsorbed fragment and each step was calculated alone on a slab about 11 to 14 Å wide. Learned potentials proposed poses and paths, and rev-vdW-DF2 gave the structures and the adsorbates' harmonic vibrations. r²SCAN+rVV10, optB88-vdW and RPBE are single points on those. optB88-vdW is close kin to rev-vdW-DF2, so their agreement shows little. RPBE has no dispersion, and can leave a molecule unbound on those structures, which acts as a false barrier to its landing, so its kinetics means little for bulky precursors.", "network": "The steps were listed by rule: the loss of each ligand, the scissions of small fragments, chosen transfers of H and of ligands, and the ways to volatile products. A step outside that list may be faster. A metal complex or silane that any of our cycles doses is taken only in the pose in which it lands, even where a step makes it on the face. Some have a form that is lower by 0.2 to about 2 eV, so such a step can be far too slow. A larger ligand breaks down only by the one or two routes that a rough search with the learned potential PET-MAD found easiest, and takes H in one order. That choice matters: for one Ru precursor, adding other cycles' carbon fragments cut the growth 7 to 600 times, and the precursor's own deposition thousands of times. The co-reactant by itself runs on all this cycle's steps, which depend on the precursor's ligands, so its own deposit, and whether growth counts as self-limited, can differ greatly between cycles on one face.", "rates": "Harmonic transition-state theory, on the adsorbates' own modes less a saddle's lowest, with those under 50 cm⁻¹ raised to that, and ideal gases with their full entropy. There's no tunnelling, and equivalent paths count once. Diffusion and a molecule's landing in its adsorbed state are assumed to have no barrier. An atom joins or leaves a solid, with no barrier, as a bare adatom. On a flat face a lone one usually lies well above the solid, so the last ligand may leave more easily at a real step or island. A metal atom can also do so with one of the face's O, as at a kink, and in a further run with one halogen. Either can give etching, which may or may not be real. Where DFT's layers of a compound film's own elements, or of Al or Zn, gather into islands, atoms also pass straight between those and the solids, which can speed etching as well as growth, though a step's values are a lone adatom's. Other atoms first have to leave theirs.", "simulation": "Our own mean-field rate equations, with 15 sites a nm² and nothing fitted to measurements, ran from the clean face for up to 100 cycles. Residues can go on building up for thousands, so even a growth that isn't marked as still changing may later fall, or stop. By-products never return, one with a metal, Si or B but no C or H leaves no faster than its vapour pressure in that functional allows (where it isn't also a reactant, and the calculated solids and 100 Pa of O2 can make it up; RPBE's is often many powers of ten above the others', and can give false etching), and the face keeps its structure. In a cycle, residues stay on top and block the face, and a solid that their chemical potentials favour is only noted. The precursor was also run by itself, on the steps that all its cycles on this face share, and once more with its metal's carbides, nitrides, oxides and phosphides free to grow and one atomic layer of the film within reach. Any carbon of its own can also become graphite, with no barrier, in a third such run, and in no other. In those three its own O, and its N except on a nitride, are crowded as its other fragments are. No other solid has a surface of its own, so the model can miss the growth of an oxide that ends a real window. The cycles ended sooner only where they repeated exactly, or were very slow to integrate. Any others are marked as still changing if their deposit varied by over 5% plus 0.005 atoms a nm² in the last 30, unless they swing. A swing's mean can depend on the time steps. The metal and each calculated compound of the film's two elements can grow, with no barrier to nucleation or to mixing, though a bare metal atom reaches a compound only through its pure solid, and one atomic layer of the earlier film can react in each cycle, or in the whole of a reactant's run by itself. Many windows rest on that depth. Bare foreign adatoms that are under 1e-20 a site name no solid, unless the face also holds islands of them, or bare carbon chains.", "crowding": "A fragment's binding weakens as in DFT's layers of it, or of one with the same two or more atoms other than H, and steeply beyond the densest, which a small cell can make too sharp for a large ligand. Any other, and NH3, is raised by the layer's spreading pressure times its van der Waals footprint, and if it's volatile by at most its binding. Any attraction in DFT's layers is left out, unless single atoms gather into islands. A gas with a calculated vapour pressure counts as volatile above 1e-4 Pa, a sharp switch that can itself start or stop the growth. Only this cycle's own layers lend their curves, so another cycle on this face may crowd the same fragment differently. A molecule that may lie on top of the layer takes almost no room, so one that evaporates slowly can pile up past a layer. A metal complex's saddle is raised as its reactants are, and any other by the mean of its two sides. There are no hydrogen bonds between unlike species, so NH3 and H2O are hindered too much. In 5678 of our rev-vdW-DF2 calculations of a fragment or a saddle in a layer of another, made after this rule was chosen, the mean rise was 0.52 eV, and 0.80 eV by this rule, whose mean error was 0.50 eV (77% of the rises' mean size). 40% of those layers were of O, CO, Cl or F, and 75% on pure metals. A full layer can jam, since a step's products need their whole size in it, which can give a false lack of growth. Growth can be very sensitive to those sizes: making one residue 7% smaller cut one cycle's a hundredfold, and giving fragments that differ only in H their own sizes, in place of one, moved some onsets by over 200 K, in several functionals alike. The model also assumes that H crowds only H, that bare metal atoms crowd only each other, that a co-reactant's own O, N, halogen, Si, B, Al or Zn species crowd only each other (but for O beside a halide or oxide precursor), and that all the rest crowd each other. In DFT's layers those groups do crowd each other. The assumption stands in for a real layer's defects and for reactions on top of it, so the groups' amounts can add up to more than a real face holds. One further run has a single group. Where a layer was calculated in two cells, and its lone fragment binds more strongly in the wider one than in the narrower, that gain is left out, as is any smaller repulsion."}, "checks_against_measurements": ["This model missed our pass mark against published processes (70% of each outcome right, and temperatures within 50 K, better than guessing their median and 75% in order). So did an earlier version, whose cases guided its changes. It ran at its own doses, on flat faces, and is fitted to no case, but wasn't built blind to any. Growth counted, self-limited or not, at any temperature that the paper tried, unless one foreign solid stayed favoured. The figures are rev-vdW-DF2's. Its new cases are too few for a pass. Of 6 processes that grew the metal, it grew it in 3, but all of those are just old cases with one more dose. In 6 that grew an oxide or a nitride, it grew no metal, but nothing else either. For 7 precursors, its temperatures of decomposition were a mean 219 K from the published ones (42% of the absolute temperature; +162 K with its sign), or 120 K (23%; +40 K) if their carbon can become graphite, against 85 K for guessing their median. Many of the published ones are only upper bounds, and one is disputed. On the old cases, which are no test of the changes, it grew the metal in 19 of the 24 that did (RPBE in 4, and rev-vdW-DF2 in 2 if every adsorbate crowds every other), and wrongly in 3 of the 11 that didn't. It was off by 78 K (16%; +58 K) in 18 lowest reported temperatures of growth, against 47 K for guessing, and by 267 K (50%; +255 K) in 8 of decomposition, or 126 K (24%; +37 K) with graphite, against 86 K. Temperatures outside 50 to 650 °C count as those ends, and without graphite 9 of the 15 precursors didn't decompose below 650 °C. Most of the processes that grew the metal burn the ligands of Ru, Rh or Ir, and none confirms the model's growth from a chloride, or of a silicide or an aluminide.", "Against the tabulated enthalpies of 26 whole reactions of 12 precursors (halides, carbonyls and RuO₄), for each molecule of precursor, the mean absolute error was 1.57 eV (47% of the mean size) in rev-vdW-DF2, 1.59 (47%) in r²SCAN+rVV10, 1.94 (57%) in optB88-vdW and 1.76 (52%) in RPBE. Every one was too far uphill in every method, so the methods' spread doesn't show this error. VASP repeated three of them in all but RPBE, and was a further 0.05 to 0.36 eV uphill (2% to 13% of the error). In rev-vdW-DF2, 93 differences between them of over 0.3 eV (5.1 on average) were 15% off, and 95% had the right sign. So rev-vdW-DF2 missed our pass mark (0.5 eV and 15%). For 3 that burn two precursors' ligands, the mean absolute error was 5.53 eV (8.9% of the mean size) in rev-vdW-DF2, 4.46 (7.1%) in r²SCAN+rVV10, 5.67 (9.1%) in optB88-vdW and 4.88 (7.8%) in RPBE. So rev-vdW-DF2 missed our pass mark (the same).", "Against 15 barriers of small molecules on Ru, Rh, Ir and NiAl, derived from measurements (three are those of functionals that match molecular beams, one of them RPBE), the mean absolute error was 0.41 eV (46% of the mean size) in rev-vdW-DF2, 0.50 (55%) in r²SCAN+rVV10, 0.35 (39%) in optB88-vdW and 0.16 (18%) in RPBE. On average rev-vdW-DF2 put the 7 from the gas 0.56 eV (77%) too low, the 5 splittings on the surface 0.29 eV (31%) too low and the 3 recombinations 0.28 eV (22%) too high. In rev-vdW-DF2, 29 differences between them of over 0.2 eV (0.87 on average) were 58% off, and 86% had the right sign. So rev-vdW-DF2 missed our pass mark (0.2 eV and 25%, with differences under 50% off and 85% right in sign). RPBE met it. Trends between faces are barely tested. No measured case had a halogen, a precursor or a large ligand, or was on Mo or a silicide.", "Against 9 binding energies of H, O and small molecules on Ru, Rh and Ir, derived from measurements, the mean absolute error was 0.33 eV (29% of the mean size) in rev-vdW-DF2, 0.49 (43%) in r²SCAN+rVV10, 0.33 (29%) in optB88-vdW and 0.29 (25%) in RPBE. In rev-vdW-DF2, all of them were too strong. RPBE's error is mostly that of NH₃ and two alkanes, which it binds too weakly or not at all. In rev-vdW-DF2, 7 differences between them of over 0.2 eV (0.61 on average) were 25% off, and 100% had the right sign. So rev-vdW-DF2 missed our pass mark (0.2 eV and 25%, with differences under 50% off and 85% right in sign). Trends between faces are barely tested. No measured case had a halogen, a precursor or a large ligand, or was on Mo or a compound."], "this_network": {"fragments": 112, "steps": {"with a saddle": 151, "with no saddle on their lowest proposed path": 2, "with an estimated top": 4, "dropped, since a fragment of theirs falls apart by itself": 3}, "layers": 19}, "how_steps_are_given": "Each functional's list is the reaction energy and the barrier (electronic, in eV), and log10 of the rate constant per second at 200, 300 and 400 °C. All are for the bare face, and count from reactants that lie apart, so crowding changes them. A rate is the constant times each reactant's coverage, and a landing's is for one site at its dose's pressure. The bonds and the prefactor are rev-vdW-DF2's, and the prefactor goes with the electronic barrier at 300 °C. The lists of fastest steps rank only scissions, chosen transfers and desorption, and not additions or most other reverse steps, which may be faster.", "cycle": {"simulation": "rev-vdW-DF2's at 400 °C", "outcome": "no growth of CuAl2, with solid Al2O3 favoured; the co-reactant by itself, from the clean face, goes on depositing its own metal", "route": "A closed route for one unit of film, which doesn't run at any useful rate. It's pieced together from the commonest steps in any of that simulation's cycles, with a preference for taking up a co-reactant and for ordinary by-products. On balance this route takes up no H2.", "net": {"reaction": "Cu(hfac)(vtms)(g) + 3 [Al(CH3)2Cl]2(g) → CuAl2(s) + Al(hfac)(CH3)2(g) + 3 Al(CH3)Cl2(g) + vtms(g) + 7/3 CH3CCH(g) + 35/6 H2(g)", "electronic energy, and free energy at 200, 300 and 400 °C with each gas at 1 bar, in eV": {"rev-vdW-DF2": [8.54, 1.52, 0.31, -0.9], "r²SCAN+rVV10": [9.64, 2.62, 1.41, 0.2], "optB88-vdW": [8.9, 1.87, 0.67, -0.54], "RPBE": [7.77, 0.74, -0.47, -1.68]}, "agreement": "The functionals disagree on the sign at 300 °C, where they differ by up to 1.88 eV, or 263% of its mean size.", "by_other_methods": {"about": "Enthalpy at 298 K, partly from measurement. The gases and the solid's free atoms are in each method, in Gaussians, with rev-vdW-DF2's vibrations. The atoms condense by their elements' measured enthalpies of sublimation (CRC Handbook, 2000), and a compound forms from its elements in rev-vdW-DF2. It has no spin–orbit coupling, whose lowering of a heavy atom would put deposition further downhill. No rate or simulation uses it. Against the tabulated enthalpies of 12 reductions of gaseous halides and oxides by H₂, the mean absolute error was 0.46 eV (20% of the mean size) in ωB97M-V, 0.55 (23%) in ωB97M(2) and 0.35 (15%) in CCSD(T). So ωB97M-V missed our pass mark (0.5 eV and 15%). On the 26 reactions by which the slabs' methods were checked, the mean absolute error was 0.72 eV (21% of the mean size) in ωB97M-V, 0.85 (25%) in ωB97M(2) and 0.32 (9.4%) in CCSD(T). On the 3 that burn ligands, the mean absolute error was 1.68 eV (2.7% of the mean size) in ωB97M-V, 1.68 (2.7%) in ωB97M(2) and 0.32 (2.1%) in CCSD(T) (on the 1 that gave a value). No scored case had Rh or Ir.", "enthalpy_at_25_°C_eV": {"CCSD(T)": 8.24, "ωB97M-V": 8.43, "ωB97M(2)": 8.54}}}, "doses": [{"dose": "Cu(hfac)(vtms)", "sum": "13/14 CuAl2(s) + Cu(hfac)(vtms)(g) → 3/14 Cu9Al4(s) + Al(hfac)* + vtms(g)", "steps": [{"step": "Cu(hfac)(vtms)(g) → Cu(hfac)(vtms)*", "rev-vdW-DF2": [-3.35, 0.0, 3.6, 3.6, 3.5], "r²SCAN+rVV10": [-3.55, 0.0, 3.6, 3.6, 3.5], "optB88-vdW": [-3.68, 0.0, 3.6, 3.6, 3.5], "RPBE": [-1.24, 0.0, 3.6, 3.6, 3.5]}, {"step": "Cu(hfac)(vtms)* → Cu(vtms)* + hfac*, with no saddle by assumption", "note": "Many starts of Cu(hfac)(vtms)* fell apart as they relaxed on the learned potential PET-MAD, so the simulation lets it split and rejoin with no saddle, beside any path that has one. DFT didn't test that.", "reaction_energy_eV": {"rev-vdW-DF2": -1.07, "r²SCAN+rVV10": -1.0, "optB88-vdW": -1.06, "RPBE": -1.0}}, {"step": "Cu(vtms)* → Cu* + vtms*", "rev-vdW-DF2": [-0.2, 0.31, 8.6, 9.1, 9.5], "r²SCAN+rVV10": [-0.37, 0.39, 7.8, 8.5, 8.9], "optB88-vdW": [-0.3, 0.18, 10.0, 10.3, 10.5], "RPBE": [-0.02, 0.56, 6.0, 6.9, 7.6], "bonds_at_the_saddle": "Cu–C 2.76 Å", "log10_prefactor": 11.9}, {"step": "vtms* → vtms(g)", "rev-vdW-DF2": [1.48, 1.48, 2.8, 5.5, 7.3], "r²SCAN+rVV10": [1.71, 1.71, 0.4, 3.5, 5.6], "optB88-vdW": [1.58, 1.58, 1.7, 4.6, 6.5], "RPBE": [0.54, 0.54, 12.9, 13.1, 13.1], "log10_prefactor": 18.5}, {"step": "Cu* → Cu(s)", "reaction_energy_eV": {"rev-vdW-DF2": -0.4, "r²SCAN+rVV10": -0.4, "optB88-vdW": -0.36, "RPBE": -0.32}}, {"step": "9/14 CuAl2(s) → 1/14 Cu9Al4(s) + Al*", "times": "0.06173", "reaction_energy_eV": {"rev-vdW-DF2": 0.19, "r²SCAN+rVV10": 0.25, "optB88-vdW": 0.14, "RPBE": 0.15}}, {"step": "Al* + hfac* → Al(hfac)*", "rev-vdW-DF2": [0.67, 0.75, 4.9, 6.4, 7.5], "r²SCAN+rVV10": [0.45, 0.75, 4.9, 6.4, 7.5], "optB88-vdW": [0.78, 0.83, 4.1, 5.7, 6.9], "RPBE": [0.7, 0.77, 4.8, 6.3, 7.3], "bonds_at_the_saddle": "Al–O 2.70 Å", "log10_prefactor": 13.0}, {"step": "4 Cu(s) + Al* → Cu4Al(s)", "times": "1/4", "reaction_energy_eV": {"rev-vdW-DF2": -0.63, "r²SCAN+rVV10": -0.77, "optB88-vdW": -0.58, "RPBE": -0.64}}, {"step": "9/7 Cu4Al(s) + Al* → 4/7 Cu9Al4(s)", "times": "0.1944", "reaction_energy_eV": {"rev-vdW-DF2": -0.9, "r²SCAN+rVV10": -1.09, "optB88-vdW": -0.78, "RPBE": -0.82}}, {"step": "2 CuAl2(s) → Cu2Al3(s) + Al*", "times": "4/9", "reaction_energy_eV": {"rev-vdW-DF2": 0.22, "r²SCAN+rVV10": 0.17, "optB88-vdW": 0.11, "RPBE": 0.2}}, {"step": "9/19 Cu2Al3(s) → 2/19 Cu9Al4(s) + Al*", "times": "0.9383", "reaction_energy_eV": {"rev-vdW-DF2": 0.17, "r²SCAN+rVV10": 0.29, "optB88-vdW": 0.15, "RPBE": 0.12}}]}, {"dose": "Al(CH3)2Cl", "sum": "3/14 Cu9Al4(s) + Al(hfac)* + 3 [Al(CH3)2Cl]2(g) → 27/14 CuAl2(s) + Al(hfac)(CH3)2(g) + 3 Al(CH3)Cl2(g) + 7/5 CCCHCC* + 49/5 H2(g)", "steps": [{"step": "[Al(CH3)2Cl]2(g) → 2 Al(CH3)2Cl*", "times": "3", "rev-vdW-DF2": [-1.37, 0.0, 4.4, 2.6, 1.0], "r²SCAN+rVV10": [-1.45, 0.0, 4.7, 3.8, 2.2], "optB88-vdW": [-1.44, 0.0, 4.5, 3.0, 1.4], "RPBE": [-0.2, 0.0, -0.7, -2.5, -3.7]}, {"step": "Al(CH3)2Cl* → Al(CH3)2* + Cl*", "times": "3", "rev-vdW-DF2": [0.34, 0.41, 8.1, 8.8, 9.3], "r²SCAN+rVV10": [0.33, 0.51, 7.0, 8.0, 8.6], "optB88-vdW": [0.38, 0.42, 8.0, 8.8, 9.3], "RPBE": [0.33, 0.37, 8.5, 9.2, 9.6], "bonds_at_the_saddle": "Al–Cl 3.04 Å", "log10_prefactor": 12.4}, {"step": "Al(CH3)2Cl* → Al(CH3)Cl* + CH3*", "times": "3", "rev-vdW-DF2": [-0.08, 0.34, 8.2, 8.8, 9.3], "r²SCAN+rVV10": [0.03, 0.31, 8.6, 9.2, 9.6], "optB88-vdW": [-0.15, 0.4, 7.6, 8.4, 8.9], "RPBE": [-0.21, 0.44, 7.2, 8.0, 8.6], "bonds_at_the_saddle": "Al–C 2.71 Å", "log10_prefactor": 11.9}, {"step": "Al(CH3)2* → Al(CH3)* + CH3*", "times": "3", "rev-vdW-DF2": [-0.16, 0.08, 12.0, 12.1, 12.2], "r²SCAN+rVV10": [-0.07, 0.15, 11.3, 11.6, 11.8], "optB88-vdW": [-0.19, 0.06, 12.2, 12.3, 12.4], "RPBE": [-0.34, 0.05, 12.3, 12.4, 12.5], "bonds_at_the_saddle": "Al–C 2.68 Å", "log10_prefactor": 12.8}, {"step": "Al(CH3)Cl* + Cl* → Al(CH3)Cl2*", "times": "3", "rev-vdW-DF2": [-0.1, 0.2, 10.5, 10.9, 11.1], "r²SCAN+rVV10": [-0.11, 0.23, 10.1, 10.5, 10.8], "optB88-vdW": [-0.06, 0.25, 9.9, 10.4, 10.7], "RPBE": [-0.02, 0.25, 9.9, 10.4, 10.7], "bonds_at_the_saddle": "Al–Cl 3.24 Å", "log10_prefactor": 12.6}, {"step": "Al(CH3)Cl2* → Al(CH3)Cl2(g)", "times": "3", "rev-vdW-DF2": [1.64, 1.64, 0.3, 3.2, 5.2], "r²SCAN+rVV10": [1.63, 1.63, 0.4, 3.2, 5.2], "optB88-vdW": [1.73, 1.73, -0.6, 2.4, 4.5], "RPBE": [0.94, 0.94, 7.8, 9.4, 10.5], "log10_prefactor": 17.6}, {"step": "Al(CH3)* → Al* + CH3*", "times": "3", "rev-vdW-DF2": [-0.18, 0.32, 8.5, 9.1, 9.4], "r²SCAN+rVV10": [-0.04, 0.44, 7.2, 8.0, 8.5], "optB88-vdW": [-0.23, 0.31, 8.6, 9.1, 9.5], "RPBE": [-0.16, 0.45, 7.1, 7.9, 8.5], "bonds_at_the_saddle": "Al–C 2.38 Å", "log10_prefactor": 11.9}, {"step": "Al(hfac)* + CH3* → Al(hfac)(CH3)*", "rev-vdW-DF2": [-0.93, 5.8, 6.9, 7.6], "r²SCAN+rVV10": [-0.92, 0.46, 7.2, 8.0, 8.6], "optB88-vdW": [-1.05, 0.61, 5.5, 6.6, 7.4], "RPBE": [-0.88, 0.56, 6.1, 7.1, 7.8], "bonds_at_the_saddle": "Al–C 2.51 Å", "log10_prefactor": 12.0}, {"step": "Al(hfac)(CH3)* + CH3* → Al(hfac)(CH3)2*", "rev-vdW-DF2": [0.25, 0.74, 3.1, 4.6, 5.6], "r²SCAN+rVV10": [0.23, 0.53, 5.4, 6.4, 7.2], "optB88-vdW": [0.3, 0.86, 1.9, 3.6, 4.7], "RPBE": [0.34, 1.0, 0.4, 2.3, 3.7], "bonds_at_the_saddle": "Al–C 2.74 Å", "log10_prefactor": 11.1}, {"step": "Al(hfac)(CH3)2* → Al(hfac)(CH3)2(g)", "rev-vdW-DF2": [2.5, 2.5, -6.1, -1.5, 1.7], "r²SCAN+rVV10": [2.61, 2.61, -7.3, -2.5, 0.8], "optB88-vdW": [2.75, 2.75, -8.8, -3.8, -0.2], "RPBE": [0.61, 0.61, 13.0, 13.1, 13.1], "log10_prefactor": 20.4}, {"step": "1/5 Cu9Al4(s) + Al* → 9/5 CuAl(s)", "times": "15/14", "reaction_energy_eV": {"rev-vdW-DF2": -0.31, "r²SCAN+rVV10": -0.42, "optB88-vdW": -0.28, "RPBE": -0.26}}, {"step": "CuAl(s) + Al* → CuAl2(s)", "times": "27/14", "reaction_energy_eV": {"rev-vdW-DF2": -0.12, "r²SCAN+rVV10": -0.16, "optB88-vdW": -0.06, "RPBE": -0.08}}, {"step": "CH3* → CH2* + H*", "times": "7", "rev-vdW-DF2": [-0.02, 1.47, -2.2, 0.3, 2.0], "r²SCAN+rVV10": [-0.15, 1.42, -1.6, 0.7, 2.4], "optB88-vdW": [-0.06, 1.52, -2.7, -0.1, 1.7], "RPBE": [0.11, 1.64, -4.0, -1.2, 0.8], "bonds_at_the_saddle": "C–H 1.74 Å", "log10_prefactor": 13.2}, {"step": "CH2* → CH* + H*", "times": "7", "rev-vdW-DF2": [0.39, 1.38, 0.3, 2.6, 4.2], "r²SCAN+rVV10": [0.57, 1.6, -2.0, 0.7, 2.6], "optB88-vdW": [0.3, 1.38, 0.3, 2.6, 4.2], "RPBE": [0.38, 1.42, -0.2, 2.2, 3.9], "bonds_at_the_saddle": "C–H 1.60 Å", "log10_prefactor": 14.7}, {"step": "CH* → C* + H*", "times": "14/5", "rev-vdW-DF2": [1.11, 2.21, -8.6, -4.7, -2.0], "r²SCAN+rVV10": [1.32, 2.46, -11.2, -6.9, -3.9], "optB88-vdW": [1.06, 2.19, -8.4, -4.6, -1.9], "RPBE": [1.08, 2.26, -9.1, -5.2, -2.4], "bonds_at_the_saddle": "C–H 1.74 Å", "log10_prefactor": 14.7}, {"step": "CH* + C* → CHC*", "times": "14/5", "rev-vdW-DF2": [0.58, 1.51, -2.7, 0.1, 2.0], "r²SCAN+rVV10": [0.64, 1.53, -3.0, -0.2, 1.8], "optB88-vdW": [0.64, 1.6, -3.7, -0.7, 1.3], "RPBE": [0.66, 1.59, -3.6, -0.7, 1.4], "bonds_at_the_saddle": "C–C 2.09 Å", "log10_prefactor": 13.3}, {"step": "CHC* → C2* + H*", "times": "14/5", "rev-vdW-DF2": [0.29, 0.87, 5.2, 6.6, 7.7], "r²SCAN+rVV10": [0.36, 0.84, 5.5, 6.9, 7.9], "optB88-vdW": [0.25, 0.78, 6.1, 7.4, 8.3], "RPBE": [0.44, 0.94, 4.5, 6.0, 7.1], "bonds_at_the_saddle": "C–H 1.76 Å", "log10_prefactor": 14.3}, {"step": "C2* + CH* → CHCC*", "times": "7/5", "rev-vdW-DF2": [0.11, 1.4, -1.7, 0.9, 2.8], "r²SCAN+rVV10": [0.08, 1.34, -1.1, 1.4, 3.2], "optB88-vdW": [0.11, 1.47, -2.4, 0.3, 2.2], "RPBE": [-0.03, 1.47, -2.4, 0.3, 2.2], "bonds_at_the_saddle": "C–C 2.05 Å", "log10_prefactor": 13.2}, {"step": "CHCC* + C2* → CCCHCC*", "times": "7/5", "rev-vdW-DF2": [0.0, 0.73, 5.2, 6.6, 7.5], "r²SCAN+rVV10": [-0.17, 0.61, 6.5, 7.7, 8.5], "optB88-vdW": [0.15, 0.82, 4.2, 5.8, 6.9], "RPBE": [-0.15, 0.87, 3.7, 5.3, 6.5], "bonds_at_the_saddle": "C–C 2.37 Å", "log10_prefactor": 13.0}, {"step": "2 H* → H2*", "times": "49/5", "rev-vdW-DF2": [0.13, 0.76, 5.3, 6.6, 7.6], "r²SCAN+rVV10": [0.1, 0.66, 6.5, 7.6, 8.4], "optB88-vdW": [0.22, 0.9, 3.9, 5.5, 6.6], "RPBE": [0.07, 0.81, 4.8, 6.2, 7.2], "bonds_at_the_saddle": "H–H 1.10 Å", "log10_prefactor": 13.3}, {"step": "H2* → H2(g)", "times": "49/5", "rev-vdW-DF2": [0.05, 0.05, 11.3, 11.2, 11.2], "r²SCAN+rVV10": [0.05, 0.05, 11.3, 11.3, 11.2], "optB88-vdW": [0.06, 0.06, 11.2, 11.1, 11.1], "RPBE": [-0.01, 0.0, 12.0, 11.8, 11.6], "log10_prefactor": 11.7}]}, {"dose": "H2", "sum": "7/5 CCCHCC* + 3.967 H2(g) → 7/3 CH3CCH(g)", "steps": [{"step": "CCCHCC* → CHCC* + C2*", "times": "7/5", "rev-vdW-DF2": [0.0, 0.74, 4.8, 6.0, 7.0], "r²SCAN+rVV10": [0.17, 0.77, 4.4, 5.7, 6.7], "optB88-vdW": [-0.15, 0.67, 5.5, 6.6, 7.4], "RPBE": [0.15, 1.02, 1.8, 3.6, 4.9], "bonds_at_the_saddle": "C–C 2.37 Å", "log10_prefactor": 12.5}, {"step": "H2(g) → H2*", "times": "3.967", "rev-vdW-DF2": [-0.05, 0.0, 5.8, 5.7, 5.7], "r²SCAN+rVV10": [-0.05, 0.0, 5.8, 5.7, 5.7], "optB88-vdW": [-0.06, 0.0, 5.8, 5.7, 5.7], "RPBE": [0.01, 0.01, 5.8, 5.7, 5.7]}, {"step": "H2* → 2 H*", "times": "3.967", "rev-vdW-DF2": [-0.13, 0.63, 3.9, 4.9, 5.5], "r²SCAN+rVV10": [-0.1, 0.56, 4.7, 5.5, 6.0], "optB88-vdW": [-0.22, 0.68, 3.5, 4.5, 5.2], "RPBE": [-0.07, 0.73, 2.8, 4.0, 4.7], "bonds_at_the_saddle": "H–H 1.10 Å", "log10_prefactor": 10.4}, {"step": "C2* + H* → CHC*", "times": "7/15", "rev-vdW-DF2": [-0.29, 0.58, 7.1, 8.2, 8.9], "r²SCAN+rVV10": [-0.36, 0.48, 8.1, 9.0, 9.7], "optB88-vdW": [-0.25, 0.53, 7.6, 8.6, 9.3], "RPBE": [-0.44, 0.5, 7.9, 8.8, 9.5], "bonds_at_the_saddle": "C–H 1.76 Å", "log10_prefactor": 13.3}, {"step": "CHC* → CH* + C*", "times": "7/15", "rev-vdW-DF2": [-0.58, 0.93, 3.5, 5.2, 6.4], "r²SCAN+rVV10": [-0.64, 0.9, 3.9, 5.5, 6.7], "optB88-vdW": [-0.64, 0.95, 3.3, 5.0, 6.2], "RPBE": [-0.66, 0.93, 3.5, 5.2, 6.4], "bonds_at_the_saddle": "C–C 2.09 Å", "log10_prefactor": 13.4}, {"step": "C* + H* → CH*", "times": "7/15", "rev-vdW-DF2": [-1.11, 1.1, 1.9, 3.8, 5.2], "r²SCAN+rVV10": [-1.32, 1.13, 1.5, 3.5, 4.9], "optB88-vdW": [-1.06, 1.13, 1.5, 3.5, 4.9], "RPBE": [-1.08, 1.18, 0.9, 3.1, 4.6], "bonds_at_the_saddle": "C–H 1.74 Å", "log10_prefactor": 13.5}, {"step": "C2* + CH* → CHCC*", "times": "14/15", "values": "as above"}, {"step": "CHCC* + H* → CH2CC*", "times": "7/3", "rev-vdW-DF2": [-0.61, 0.93, 3.8, 5.5, 6.6], "r²SCAN+rVV10": [-0.6, 0.99, 3.2, 5.0, 6.2], "optB88-vdW": [-0.54, 1.08, 2.2, 4.2, 5.5], "RPBE": [-0.56, 0.95, 3.6, 5.3, 6.5], "bonds_at_the_saddle": "C–H 1.60 Å", "log10_prefactor": 13.7}, {"step": "CH2CC* + H* → CH3CC*", "times": "7/3", "rev-vdW-DF2": [-0.04, 1.12, 2.3, 4.4, 5.8], "r²SCAN+rVV10": [-0.1, 1.1, 2.5, 4.5, 6.0], "optB88-vdW": [0.08, 1.25, 0.9, 3.2, 4.8], "RPBE": [-0.15, 0.98, 3.9, 5.6, 6.9], "bonds_at_the_saddle": "C–H 1.60 Å", "log10_prefactor": 14.2}, {"step": "CH3CC* + H* → CH3CCH*", "times": "7/3", "rev-vdW-DF2": [-0.93, 0.63, 7.0, 8.2, 9.0], "r²SCAN+rVV10": [-1.17, 0.56, 7.8, 8.8, 9.5], "optB88-vdW": [-0.83, 0.7, 6.3, 7.5, 8.4], "RPBE": [-0.95, 0.68, 6.6, 7.8, 8.6], "bonds_at_the_saddle": "C–H 1.87 Å", "log10_prefactor": 13.7}, {"step": "CH3CCH* → CH3CCH(g)", "times": "7/3", "rev-vdW-DF2": [2.21, 2.21, -5.9, -1.9, 0.8], "r²SCAN+rVV10": [2.45, 2.45, -8.5, -4.1, -1.0], "optB88-vdW": [2.25, 2.25, -6.3, -2.3, 0.6], "RPBE": [1.58, 1.58, 0.8, 3.6, 5.5], "log10_prefactor": 17.5}]}]}, "competing_reactions": {"fastest_steps_of_each_reactant_and_ligand": {"Cu(hfac)(vtms)*": [{"step": "Cu(hfac)(vtms)* → Cu(vtms)* + hfac*, with no saddle by assumption", "values": "as above"}, {"step": "Cu(hfac)(vtms)* → Cu(vtms)* + hfac*", "rev-vdW-DF2": [-1.07, 0.12, 11.5, 11.7, 11.9], "r²SCAN+rVV10": [-1.0, 0.23, 10.3, 10.7, 11.1], "optB88-vdW": [-1.06, 0.09, 11.9, 12.0, 12.2], "RPBE": [-1.0, 0.09, 11.9, 12.0, 12.1], "bonds_at_the_saddle": "Cu–O 2.53 Å", "log10_prefactor": 12.8}, {"step": "Cu(hfac)(vtms)* + H* → Cu(vtms)* + Hhfac*", "note": "Its top isn't a converged saddle, but is held where a learned potential's was.", "rev-vdW-DF2": [-0.47, 0.81, 4.8, 6.2, 7.2], "r²SCAN+rVV10": [-0.58, 0.81, 4.8, 6.2, 7.2], "optB88-vdW": [-0.3, 0.98, 3.0, 4.8, 6.0], "RPBE": [-0.43, 0.98, 3.0, 4.8, 6.0], "log10_prefactor": 13.3}, {"step": "Cu(hfac)(vtms)* → Cu(hfac)(vtms)(g)", "rev-vdW-DF2": [3.35, 3.35, -16.0, -9.8, -5.5], "r²SCAN+rVV10": [3.55, 3.55, -18.1, -11.6, -7.0], "optB88-vdW": [3.68, 3.68, -19.5, -12.7, -8.0], "RPBE": [1.24, 1.24, 6.6, 8.8, 10.3], "log10_prefactor": 19.7}], "Al(CH3)2Cl*": [{"step": "Al(CH3)2Cl* → Al(CH3)Cl* + CH3*", "values": "as above"}, {"step": "Al(CH3)2Cl* → Al(CH3)2* + Cl*", "values": "as above"}, {"step": "Al(CH3)2Cl* → Al(CH3)2Cl(g)", "rev-vdW-DF2": [1.33, 1.33, 3.7, 6.0, 7.6], "r²SCAN+rVV10": [1.44, 1.44, 2.5, 5.0, 6.7], "optB88-vdW": [1.39, 1.39, 3.1, 5.5, 7.1], "RPBE": [0.57, 0.57, 11.8, 12.7, 13.1], "log10_prefactor": 17.7}], "H2*": [{"step": "H2* → H2(g)", "values": "as above"}, {"step": "H2* → 2 H*", "values": "as above"}], "vtms*": [{"step": "vtms* → vtms(g)", "values": "as above"}, {"step": "vtms* → Si(CH3)3* + CH2CH*", "rev-vdW-DF2": [-0.05, 1.16, 0.1, 2.2, 3.7], "r²SCAN+rVV10": [0.11, 1.3, -1.4, 1.0, 2.7], "optB88-vdW": [-0.07, 1.2, -0.3, 1.9, 3.4], "RPBE": [-0.09, 1.34, -1.7, 0.7, 2.4], "bonds_at_the_saddle": "C–Si 2.60 Å", "log10_prefactor": 12.5}, {"step": "vtms* → Si(CH3)2(CHCH2)* + CH3*", "rev-vdW-DF2": [0.14, 1.68, -4.9, -1.9, 0.3], "r²SCAN+rVV10": [0.3, 1.94, -7.7, -4.2, -1.7], "optB88-vdW": [0.1, 1.69, -5.1, -2.0, 0.2], "RPBE": [0.2, 1.74, -5.6, -2.4, -0.2], "bonds_at_the_saddle": "Si–C 2.76 Å", "log10_prefactor": 12.9}], "hfac*": [{"step": "hfac* → CF3CCHC(CF3)O* + O*", "rev-vdW-DF2": [-1.23, 0.22, 10.9, 11.3, 11.6], "r²SCAN+rVV10": [-1.44, 0.23, 10.7, 11.1, 11.5], "optB88-vdW": [-1.3, 0.18, 11.3, 11.6, 11.9], "RPBE": [-1.35, 0.21, 11.0, 11.4, 11.6], "bonds_at_the_saddle": "C–O 1.89 Å", "log10_prefactor": 13.2}, {"step": "hfac* → CF2C(O)CHC(CF3)O* + F*", "rev-vdW-DF2": [-1.74, 0.4, 9.0, 9.8, 10.4], "r²SCAN+rVV10": [-1.78, 0.28, 10.4, 10.9, 11.3], "optB88-vdW": [-1.8, 0.46, 8.4, 9.3, 10.0], "RPBE": [-1.77, 0.38, 9.3, 10.0, 10.6], "bonds_at_the_saddle": "C–F 1.66 Å", "log10_prefactor": 13.3}, {"step": "hfac* → CF3C(O)CC(CF3)O* + H*", "rev-vdW-DF2": [0.95, 2.13, -8.1, -4.3, -1.7], "r²SCAN+rVV10": [0.96, 2.1, -7.8, -4.1, -1.5], "optB88-vdW": [0.93, 2.2, -8.9, -5.0, -2.3], "RPBE": [0.8, 2.04, -7.2, -3.6, -1.1], "bonds_at_the_saddle": "C–H 1.75 Å", "log10_prefactor": 14.4}], "CH3*": [{"step": "CH3* → CH2* + H*", "values": "as above"}, {"step": "CH3* → CH3(g)", "rev-vdW-DF2": [2.27, 2.27, -7.6, -3.6, -0.8], "r²SCAN+rVV10": [2.11, 2.11, -5.8, -2.1, 0.4], "optB88-vdW": [2.3, 2.3, -7.8, -3.8, -1.0], "RPBE": [1.95, 1.95, -4.1, -0.8, 1.6], "log10_prefactor": 16.4}]}, "the_precursor_alone": {"about": "One dose and purge of the precursor on the clean face at 400 °C, in rev-vdW-DF2's simulation.", "gases_given_off_less_taken_up_per_nm2": {"Cu(hfac)(vtms)(g)": -1.3, "vtms(g)": 1.3, "H2(g)": 0.068, "C2H2(g)": 0.0089}, "left_on_each_nm2": {"F*": 7.2, "Al*": 3.2, "O*": 2.4, "CCCHCC*": 1.0, "CCCCC*": 0.16, "Al(hfac)*": 0.077}, "one_of_its_routes": "CuAl2(s) + Cu(hfac)(vtms)(g) → 2 CuAl(s) + vtms(g) + CCCHCC* + 6 F* + 2 O*", "steps": [{"step": "Cu(hfac)(vtms)(g) → Cu(hfac)(vtms)*", "values": "as above"}, {"step": "Cu(hfac)(vtms)* → Cu(vtms)* + hfac*, with no saddle by assumption", "values": "as above"}, {"step": "hfac* → CF3CCHC(CF3)O* + O*", "values": "as above"}, {"step": "CF3CCHC(CF3)O* → CF3CCHC(CF2)O* + F*", "rev-vdW-DF2": [-1.98, 0.35, 9.9, 10.5, 10.9], "r²SCAN+rVV10": [-1.88, 0.46, 8.7, 9.5, 10.1], "optB88-vdW": [-2.04, 0.4, 9.4, 10.1, 10.6], "RPBE": [-1.84, 0.37, 9.7, 10.3, 10.8], "bonds_at_the_saddle": "C–F 1.59 Å", "log10_prefactor": 13.6}, {"step": "CF3CCHC(CF2)O* → CF2CCHC(CF2)O* + F*", "rev-vdW-DF2": [-1.28, 0.3, 9.0, 9.6, 10.0], "r²SCAN+rVV10": [-1.03, 0.32, 8.8, 9.4, 9.9], "optB88-vdW": [-1.44, 0.28, 9.3, 9.8, 10.2], "RPBE": [-1.37, 0.33, 8.8, 9.4, 9.8], "bonds_at_the_saddle": "C–F 1.58 Å", "log10_prefactor": 12.3}, {"step": "CF2CCHC(CF2)O* → CFCCHC(CF2)O* + F*", "rev-vdW-DF2": [-1.93, 0.13, 11.1, 11.4, 11.5], "r²SCAN+rVV10": [-2.09, 0.16, 10.9, 11.1, 11.3], "optB88-vdW": [-2.04, 0.12, 11.2, 11.4, 11.6], "RPBE": [-1.94, 0.17, 10.7, 11.0, 11.3], "bonds_at_the_saddle": "C–F 1.56 Å", "log10_prefactor": 12.5}, {"step": "Cu(vtms)* → Cu* + vtms*", "values": "as above"}, {"step": "CFCCHC(CF2)O* → CF2CCHCCF* + O*", "rev-vdW-DF2": [-1.12, 1.16, 2.0, 4.1, 5.6], "r²SCAN+rVV10": [-1.19, 1.08, 2.9, 4.8, 6.2], "optB88-vdW": [-1.22, 1.09, 2.9, 4.8, 6.2], "RPBE": [-1.14, 1.11, 2.6, 4.6, 6.0], "bonds_at_the_saddle": "O–C 1.96 Å", "log10_prefactor": 14.4}, {"step": "vtms* → vtms(g)", "values": "as above"}, {"step": "CF2CCHCCF* → CCCHCCF2* + F*", "rev-vdW-DF2": [-1.98, 0.06, 11.7, 11.8, 11.9], "r²SCAN+rVV10": [-2.16, 0.0, 12.8, 12.7, 12.6], "optB88-vdW": [-2.02, 0.09, 11.4, 11.6, 11.7], "RPBE": [-1.79, 0.21, 10.1, 10.5, 10.7], "bonds_at_the_saddle": "F–C 1.41 Å", "log10_prefactor": 12.4}, {"step": "CCCHCCF2* → CCCHCCF* + F*", "rev-vdW-DF2": [-1.9, 0.27, 10.0, 10.5, 10.8], "r²SCAN+rVV10": [-1.97, 0.33, 9.4, 10.0, 10.4], "optB88-vdW": [-2.08, 0.25, 10.3, 10.7, 11.0], "RPBE": [-2.2, 0.32, 9.6, 10.1, 10.5], "bonds_at_the_saddle": "C–F 1.62 Å", "log10_prefactor": 12.9}, {"step": "CCCHCCF* → CCCHCC* + F*", "rev-vdW-DF2": [-1.38, 0.4, 9.0, 9.6, 10.1], "r²SCAN+rVV10": [-1.46, 0.5, 8.0, 8.8, 9.4], "optB88-vdW": [-1.45, 0.41, 8.8, 9.6, 10.1], "RPBE": [-1.42, 0.46, 8.3, 9.1, 9.7], "bonds_at_the_saddle": "C–F 1.57 Å", "log10_prefactor": 13.2}, {"step": "Cu* → Cu(s)", "values": "as above"}, {"step": "CuAl2(s) → CuAl(s) + Al*", "reaction_energy_eV": {"rev-vdW-DF2": 0.12, "r²SCAN+rVV10": 0.16, "optB88-vdW": 0.06, "RPBE": 0.08}}, {"step": "Cu(s) + Al* → CuAl(s)", "reaction_energy_eV": {"rev-vdW-DF2": -0.51, "r²SCAN+rVV10": -0.64, "optB88-vdW": -0.46, "RPBE": -0.46}}]}, "by_thermodynamics": {"about": "Each reactant's most favourable overall reaction by itself or with the film, whatever its rate, among the calculated solids and this network's gases, by rev-vdW-DF2's free energy at 300 °C.", "Cu(hfac)(vtms)": {"reaction": "49/3 CuAl2(s) + Cu(hfac)(vtms)(g) → 2/3 Al2O3(s) + 3 Al4C3(s) + 2 AlF3(s) + 52/3 CuAl(s) + SiC(s) + 13/2 H2(g)", "electronic energy, and free energy at 200, 300 and 400 °C with each gas at 1 bar, in eV": {"rev-vdW-DF2": [-26.06, -28.66, -28.89, -29.12], "r²SCAN+rVV10": [-29.19, -31.79, -32.02, -32.25], "optB88-vdW": [-29.01, -31.61, -31.84, -32.07], "RPBE": [-19.35, -21.95, -22.18, -22.41]}, "agreement": "The functionals agree on the sign at 300 °C, where they differ by up to 9.84 eV, or 34% of its mean size."}, "Al(CH3)2Cl": {"reaction": "2 CuAl2(s) + Al(CH3)2Cl(g) → 2/3 Al4C3(s) + 1/3 AlCl3(s) + 2 CuAl(s) + 3 H2(g)", "electronic energy, and free energy at 200, 300 and 400 °C with each gas at 1 bar, in eV": {"rev-vdW-DF2": [-0.31, -1.3, -1.39, -1.5], "r²SCAN+rVV10": [-0.48, -1.47, -1.56, -1.67], "optB88-vdW": [-0.62, -1.61, -1.71, -1.81], "RPBE": [1.03, 0.04, -0.05, -0.16]}, "agreement": "The functionals agree on the sign at 300 °C, where they differ by up to 1.66 eV, or 141% of its mean size."}, "H2": "none"}, "decomposition_in_the_gas": {"method": "Single points in Gaussian bases in our DFT code, on PBE0-D3(BJ) structures, for the single steps that a search with the learned potential OrbMol-v2 found likeliest. Saddles have transition-state theory's rates, and bonds that break without one a ceiling, from rejoining at every collision. The rates are for 10 Pa of the vapour in 100 Pa of N2, and are forward ones alone, so less is lost where the products rejoin. Surfaces, chains and routes of several steps aren't counted, and can be far faster. Against 5 measured rates of silanes' and aluminium alkyls' eliminations at high pressure, the rates were off by a mean factor of 18.1 in ωB97M-V, 19.8 in PBE0-D3(BJ) and 86.0 in r²SCAN-D4. As free-energy barriers, in ωB97M-V, 8 differences between them of over 0.2 eV (0.68 on average) were 29% off, and 100% had the right sign. So ωB97M-V missed our pass mark (tenfold, with differences under 50% off and 85% right in sign). No transition metal's rate was checked, nor the slowing at low pressure. These rates aren't in the simulation.", "Cu(hfac)(vtms)": {"fastest_at_400_°C": "Cu(hfac)(vtms) → Cu(hfac) + vtms", "log10 of a ceiling on the calculated channels' forward rate per second at 200, 300 and 400 °C": {"ωB97M-V": [1.1, 4.4, 6.4], "PBE0-D3(BJ)": [-0.4, 3.1, 5.6], "r²SCAN-D4": [-4.1, 0.1, 3.0], "ωB97M(2)": [-2.0, 1.8, 4.5], "CCSD(T)": [-1.2, 2.4, 5.0]}}, "Al(CH3)2Cl": {"fastest_at_400_°C": "Al(CH3)2Cl → Al(CH3)Cl + CH3", "doubts": ["Some of these results are doubtful; see the notes after them."], "log10 of a ceiling on the calculated channels' forward rate per second at 200, 300 and 400 °C": {"ωB97M-V": [-21.8, -14.8, -9.9], "PBE0-D3(BJ)": [-19.4, -12.7, -8.2], "r²SCAN-D4": [-18.0, -11.5, -7.2], "ωB97M(2)": [-21.3, -14.4, -9.6], "CCSD(T)": [-20.6, -13.8, -9.1]}, "notes_on_the_results": {"doubts": ["The splitting of Al2(CH3)4Cl2 isn't counted as decomposition. In ωB97M-V, 0.942% of the formula units in 10 Pa are single Al(CH3)2Cl at 100 °C, and 100% at 400 °C. The total lacks their reactions with each other, and the oligomers' own channels."]}}, "H2": {"fastest_at_400_°C": "H2 → 2 H", "log10 of a ceiling on the calculated channels' forward rate per second at 200, 300 and 400 °C": {"ωB97M-V": [-39.8, -31.6, -25.8], "PBE0-D3(BJ)": [-38.0, -30.1, -24.5], "r²SCAN-D4": [-39.4, -31.3, -25.6], "ωB97M(2)": [-39.8, -31.6, -25.8], "CCSD(T)": [-40.2, -31.9, -26.1]}}}}, "simulated_growth": {"about": "Simulated every 25 °C. Growth is the metal's atoms a nm² in the last cycle, and counts from 0.15. It's unlimited, as in chemical vapour deposition, if it's over 30 or if a dose of the precursor by itself still deposits over a quarter as much after 200 to 1,900 s of it, on the shared steps, which lack any traps or routes that this cycle's add. That deposit may then still be changing, by tenfold or more. What one reactant deposits otherwise is named at about that share, and etching is a net loss of the metal. Such rates assume an endless supply of gas. Self-limited growth needn't be saturated, since the cycle may clear the residues that stop a reactant by itself. A window is where growth is self-limited, the metal's share of the deposit is within 9 at.% of the film's, the precursor doesn't go on depositing with its residues, and no foreign solid is named. One is named only if it's favoured at the end of every dose (in unlimited growth, of the precursor's), among the elements and the incomplete set of compounds, nearly all binary, that were calculated. The face also has to hold over one atom a nm² of each of its foreign elements, even if only in whole ligands, so a solid may be favoured within a window too. Of several, the one that gains most for each of its atoms is named, though another may be more stable. All four functionals put every checked deposition from a halide, a carbonyl or RuO4 too far uphill, by about half of its enthalpy's mean size, so a lack of growth, or etching, may be false even where they agree.", "doubt": "The precursor's carbon has no sink in the model's main runs, so any that stays shuts the face, and limits the growth by assumption. A lack of deposition by the precursor alone, or a window's upper end, is therefore no sign that it's stable. In the other limit, if its carbon can also become graphite with no barrier, which may be too easy, the precursor alone still stops up to 650 °C in rev-vdW-DF2. Other residues, or fragments that don't reach bare C, can still shut the face, so that is no sign of stability either. Near or below the simulated amounts of F*, DFT's layers rebuild the face or react, so their saturation is unsure, and a real face may go on reacting.", "rev-vdW-DF2": {"outcomes": {"50 °C": "no growth of CuAl2, with solid Al2O3 favoured", "75 to 250 °C": "no growth of CuAl2, with solid C favoured", "275 to 300 °C": "no growth of CuAl2, with solid Al2O3 favoured", "325 to 500 °C": "no growth of CuAl2, with solid Al2O3 favoured; the co-reactant by itself, from the clean face, goes on depositing its own metal", "525 to 575 °C": "no growth of CuAl2, with solid Al2O3 favoured", "600 to 625 °C": "the cycles deposit an excess of the co-reactant's metal, with solid Al2O3 favoured", "650 °C": "the cycles deposit an excess of the co-reactant's metal, off the film's composition, with solid Al2O3 favoured"}, "°C": [100, 150, 200, 250, 300, 350, 400], "Cu in a cycle": [0, 0.064, 0, 0, 0, 0.037, 0.042], "Al in a cycle": [0, 0, 0, 0, 0, 0.033, 0.043], "Cu from the precursor alone, with no sink for its carbon": [0, 0, 0, 0, 0, 0, 0], "Cu from the precursor alone, if its residues can form solids, and its carbon graphite, with no barrier": [0, 0, 0, 0, 0, 0, 0], "atoms from Al(CH3)2Cl alone, in one dose after a long exposure of the clean face": [0, 0, 0, -0.012, -0.0073, 4.3, 45], "still_changing_in_the_last_cycle": "150, 300 and 475 to 500 °C", "earlier_cycles_that_did_grow_where_the_last_doesn't,_if_ten_or_more": {"175 °C": 14}, "C left in broken ligands by its first dose": [7.3, 7.3, 5.8, 5.8, 6.0, 6.4, 5.9], "at_400_°C_where_the_cycles_give_no_growth": {"left_on_each_nm2": {"F*": 8.1, "O*": 4.8, "Al*": 2.4}, "most_limiting_step": "The face is still slowly filling with O, of which the doses remove less than they bring."}}, "r²SCAN+rVV10": {"°C": [100, 150, 200, 250, 300, 350, 400], "Cu in a cycle": [0, 0, 0.062, 0.041, 0.051, 0.071], "Al in a cycle": [0, 0, 0.018, 0.048, 0.93, 10, 81], "Cu from the precursor alone, with no sink for its carbon": [0, 0, 0, 0, 0, 0, 0], "Cu from the precursor alone, if its residues can form solids, and its carbon graphite, with no barrier": [0, 0, 0, 0, 0, 0, 0], "atoms from Al(CH3)2Cl alone, in one dose after a long exposure of the clean face": [0, 0.0053, 0, 0.011, 0.4, 34, 410], "still_changing_in_the_last_cycle": "175 to 225, 300 and 525 to 550 °C", "earlier_cycles_that_did_grow_where_the_last_doesn't,_if_ten_or_more": {"200 °C": 14, "225 °C": 22, "250 °C": 13, "300 °C": 28}, "C left in broken ligands by its first dose": [7.5, 5.8, 5.8, 5.9, 6.2, 6.1, 6.0], "at_300_°C_where_the_cycles_give_no_growth": {"left_on_each_nm2": {"F*": 9.9, "Al*": 7.3, "O*": 3.4, "Al(hfac)(CH3)*": 1.0}, "most_limiting_step": "None was confirmed. Making Cu(hfac)(vtms)* → Cu(vtms)* + hfac* ten times faster both ways raises the growth a few cycles later from 0.05 to 0.16, the most of 13 tried that pile up no residue, but that gain fades. Over the last 20 of 200 more cycles the mean growth is 0.045 with that haste, and 0.033 without. No other step was followed so long."}}, "optB88-vdW": {"outcomes": {"50 °C": "no growth of CuAl2, with solid Al2O3 favoured", "75 to 325 °C": "no growth of CuAl2, with solid C favoured", "350 °C": "no growth of CuAl2, with solid C favoured; the co-reactant by itself, from the clean face, goes on depositing its own metal", "375 to 550 °C": "no growth of CuAl2, with solid Al2O3 favoured; the co-reactant by itself, from the clean face, goes on depositing its own metal", "575 to 600 °C": "no growth of CuAl2, with solid Al2O3 favoured", "625 °C": "the cycles deposit an excess of the co-reactant's metal, with solid Al2O3 favoured", "650 °C": "the cycles deposit an excess of the co-reactant's metal, off the film's composition, with solid Al2O3 favoured"}, "°C": [100, 150, 200, 250, 300, 350, 400], "Cu in a cycle": [0, 0.0068, 0, 0, 0, 0, 0], "Al in a cycle": [-0.014, 0, 0, -0.0085, -0.05, 0, 0], "Cu from the precursor alone, with no sink for its carbon": [0, 0, 0, 0, 0, 0, 0], "Cu from the precursor alone, if its residues can form solids, and its carbon graphite, with no barrier": [0, 0, 0, 0, 0, 0, 0], "atoms from Al(CH3)2Cl alone, in one dose after a long exposure of the clean face": [0, 0, 0, -0.033, -0.015, 3.6, 38], "still_changing_in_the_last_cycle": "200, 275, 325 to 350, 450 and 525 to 575 °C", "where_the_film_loses_almost_only_Al,_which_can't_last": "100 to 125, 225 and 300 °C", "C left in broken ligands by its first dose": [7.3, 5.8, 5.8, 5.9, 6.3, 6.1, 5.9], "at_400_°C_where_the_cycles_give_no_growth": {"left_on_each_nm2": {"F*": 9.7, "O*": 3.6, "Al*": 1.1, "Cu*": 0.27}, "most_limiting_step": "The face is still slowly filling with O, of which the doses remove less than they bring."}}, "RPBE": {"outcomes": {"50 to 100 °C": "no growth of CuAl2, with solid C favoured", "125 to 175 °C": "no growth of CuAl2, with solid Al2O3 favoured", "200 to 250 °C": "no growth of CuAl2, with solid C favoured", "275 °C": "no growth of CuAl2, with solid C favoured; the co-reactant by itself, from the clean face, goes on depositing its own metal", "300 to 400 °C": "the cycles deposit an excess of the co-reactant's metal, with solid C favoured; the co-reactant by itself, from the clean face, goes on depositing its own metal", "425 to 525 °C": "the cycles deposit an excess of the co-reactant's metal, with solid Al2O3 favoured; the co-reactant by itself, from the clean face, goes on depositing its own metal", "550 °C": "the cycles deposit an excess of the co-reactant's metal, with solid Al2O3 favoured", "575 to 650 °C": "no growth of CuAl2, with solid Al2O3 favoured"}, "°C": [100, 150, 200, 250, 300, 350, 400], "Cu in a cycle": [0, 0, 0, 0, 0, 0, 0.0097], "Al in a cycle": [0, 0, 0, 0.01, 1.4, 16, 120], "Cu from the precursor alone, with no sink for its carbon": [0, 0, 0, 0, 0, 0, 0], "Cu from the precursor alone, if its residues can form solids, and its carbon graphite, with no barrier": [0, 0, 0, 0, 0, 0, 0], "atoms from Al(CH3)2Cl alone, in one dose after a long exposure of the clean face": [0, 0, 0, 0.066, 1.4, 16, 200], "still_changing_in_the_last_cycle": "250, 425 and 625 °C", "where_the_film_loses_almost_only_Al,_which_can't_last": "225 °C", "C left in broken ligands by its first dose": [7.0, 5.7, 5.7, 5.5, 5.5, 5.5, 5.4], "at_275_°C_where_the_cycles_give_no_growth": {"left_on_each_nm2": {"Al*": 10, "F*": 7.3, "O*": 2.5, "CH*": 0.76}, "most_limiting_step": "The face is still slowly filling with F and O, of which the doses remove less than they bring."}}, "rev-vdW-DF2, if every adsorbate crowds every other": {"50 °C": "no growth of CuAl2, with solid Al2O3 favoured", "75 to 300 °C": "no growth of CuAl2, with solid C favoured", "325 to 625 °C": "no growth of CuAl2, with solid Al2O3 favoured", "650 °C": "self-limited growth, off the film's composition, with solid Al2O3 favoured"}, "rev-vdW-DF2, if a metal atom can join or leave the film with one halogen, as at a kink": {"50 °C": "no growth of CuAl2, with solid Al2O3 favoured", "75 to 250 °C": "no growth of CuAl2, with solid C favoured", "275 to 300 °C": "no growth of CuAl2, with solid Al2O3 favoured", "325 to 500 °C": "no growth of CuAl2, with solid Al2O3 favoured; the co-reactant by itself, from the clean face, goes on depositing its own metal", "525 to 575 °C": "no growth of CuAl2, with solid Al2O3 favoured", "600 to 625 °C": "the cycles deposit an excess of the co-reactant's metal, with solid Al2O3 favoured", "650 °C": "the cycles deposit an excess of the co-reactant's metal, off the film's composition, with solid Al2O3 favoured"}}, "one_simulated_cycle": {"about": "Cycle 100 of rev-vdW-DF2's simulation at 400 °C, on each nm². Only the largest amounts are given.", "doses": [{"dose": "Cu(hfac)(vtms)", "gases_given_off_less_taken_up": {"Cu(hfac)(vtms)(g)": -0.042, "vtms(g)": 0.042}, "left_after_its_purge": {"F*": 8.2, "O*": 4.8, "Al*": 2.3, "Cu*": 0.051}, "change_in_solids": {"CuAl(s)": 0.035}}, {"dose": "Al(CH3)2Cl", "gases_given_off_less_taken_up": {"Al(CH3)2Cl(g)": -44000, "Al(CH3)3(g)": 22000, "Al(CH3)Cl2(g)": 22000, "CH3(g)": 42, "AlCl(g)": 21, "[Al(CH3)2Cl]2(g)": -13, "AlCl3(g)": 0.52}, "left_after_its_purge": {"F*": 8.2, "O*": 4.8, "Al*": 2.4}, "change_in_solids": {}}, {"dose": "H2", "gases_given_off_less_taken_up": {"H2(g)": -0.064, "HF(g)": 0.058, "C2H2(g)": 0.029}, "left_after_its_purge": {"F*": 8.1, "O*": 4.8, "Al*": 2.4}, "change_in_solids": {}}], "atoms_still_piling_up_in_each_cycle": {"O": 0.014}}, "simulated_window_up_to_400_°C": {"rev-vdW-DF2": "none", "r²SCAN+rVV10": "none", "optB88-vdW": "none", "RPBE": "none", "agreement": "No functional has one.", "rev-vdW-DF2, if every adsorbate crowds every other": "none", "rev-vdW-DF2, if a metal atom can join or leave the film with one halogen, as at a kink": "none"}}